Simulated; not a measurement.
{"property": "binding of a point defect to a dislocation", "host": "SiC", "host_structure": "zinc-blende", "dislocation": "90° Shockley partial", "burgers_vector": "1/6⟨112⟩, 1.78 Å long", "line": "⟨110⟩", "glide_plane": "{111}", "core": "Si core", "form": "glide set, with the double-period reconstruction", "defect": "Si vacancy", "series": ["Substitutes for Si, and its vacancy, at the 90° Shockley partial (Si core; double period) in 3C-SiC, by defect", "Si vacancy at the dislocations of 3C-SiC, by dislocation"], "definition": "The defect's energy in the perfect crystal less that at its best place found at the core, each over the same cell without it, so that a positive value means attraction. The defect is defined by the atoms added and removed, and may take any shape. The main value has the Fermi level at the middle of each method's own gap, and on each side the charge that HSE06 makes stable there, among those found. The cores' own bands keep their filling.", "cell": "A periodic cell of 576 atoms, 12.3 Å long along the line, has two straight dislocations of opposite sign, joined by a ribbon of intrinsic stacking fault. Each lies 15 Å from the nearest other, and the cell was strained to cancel its mean stress, except along the line. The two cores are chemically unlike. One dislocation takes the defect.", "method": "Plane-wave PAW DFT in our DFT code, at 0 K, with no vibrations or spin–orbit coupling. Every run has a cutoff of 330 eV (the middle of its fade, and below the program's default for many elements) and Gaussian smearing of 0.01 eV. r²SCAN relaxed the structures, at its own lattice. The values in HSE06 and a dielectric-dependent r²SCAN hybrid (15.3% exact exchange, which is 1/ε∞ in r²SCAN) are single points on those. Each supercell's energy follows our DFT code's search for lower electronic states, magnetic ones included. The reference is a perfect supercell of 576 atoms with the same length along the line. Forces are under 0.02 eV/Å, at the k-point (¼, ¼, ¼). Charged cells have Kumagai and Oba's correction, with r²SCAN's static permittivity (a mean of 9.8), and the two cells are aligned by the potential at the atoms farthest from the cores. A charge counts only where our own test finds its carriers bound to the defect, and not spread through the cell or along a core. A carrier that only a hybrid's own relaxation would trap is missed.", "search": "At the core the learned potential PET-MAD made 64 relaxations, from unlike sites and from random leaps. At each charge of the main search another learned potential relaxed 44 starts. In 172 more in all, a neighbour had filled the vacancy. DFT relaxed 27 structures: the lowest of those and some sites picked for their strain or bonding, and at other charges its own lowest and some with a bond opened. The perfect crystal was searched likewise, with 15 in DFT, some from forms that were found in another supercell.", "known_errors": "This kind of calculation missed its small check against measurements. In Si, r²SCAN binds neutral O 44% and neutral B 90% more strongly than measured, and neutral Au 53% more weakly, though measurements average over sites. A weaker check of sites, mostly against images of nitride alloys, passed with 9 of 10: in eight cases in GaN, AlN and diamond (four from one experiment) r²SCAN puts the solute on the observed side of the core, as its size alone would, and in GaN it picks the dislocation that gathers more Al, but not the one that gathers more Mg. Binding energies in other hosts, and the charge levels, are unchecked. In 15 repeats, a cell with 1.8 times the atoms changed r²SCAN's binding by 0.025 eV (3%) on average, and by up to 0.08 eV (20%) for a charged dopant in GaAs. In 5, a longer line changed it by 0.016 eV (1%) on average. In 29 random cases, two searches from different seeds, one twice as wide and neither with exchanges of atoms, gave main values within 0.05 eV in 25. For a vacancy and an interstitial in SiC they differed by 0.6 and 0.7 eV (19 and 66%). In 6 cases the energy at some charge differed by over 0.1 eV, so the other charges and the levels are less sure. On 67 bindings in 14 semiconductors, r²SCAN in VASP differed by 0.024 eV (2%) on average, and at most by 0.18 eV (43%), for Cu in InP. That leaves out five in which VASP ended in another spin state, and those in which it gave no value. In 58 tests of r²SCAN, PBEsol and RPBE on small cells, these settings gave forces within 0.5% of those at 600 eV with the default cores.", "charge": {"at_the_core": 2, "in_the_perfect_crystal": 2}, "binding_energy_eV": {"r²SCAN": 3.17, "HSE06": 3.02, "dielectric-dependent r²SCAN hybrid": 3.22}, "by_charge": {"+3": {"r²SCAN at the core": "2 Si at 1.62–1.89 Å from the defect's middle, 1.0 μB, but not stable while the clean core is neutral, so the core itself may hold these carriers", "r²SCAN in the perfect crystal": "not calculated"}, "+2": {"r²SCAN at the core": "2 Si at 1.64–1.90 Å from the defect's middle, 0.0 μB", "r²SCAN in the perfect crystal": "3 Si + 1 C at 1.93–2.36 Å from the defect's middle, 0.0 μB", "binding_eV": {"r²SCAN": 3.17, "HSE06": 3.02}}, "+1": {"r²SCAN at the core": "2 Si at 1.64–1.90 Å from the defect's middle, 1.0 μB", "r²SCAN in the perfect crystal": "3 Si + 1 C at 1.91–2.36 Å from the defect's middle, 1.0 μB", "binding_eV": {"r²SCAN": 3.38, "HSE06": 3.26}}, "0": {"r²SCAN at the core": "3 Si at 1.55–2.02 Å from the defect's middle, 2.0 μB", "r²SCAN in the perfect crystal": "3 Si at 1.78–1.95 Å from the defect's middle, 2.0 μB, and metastable, as freeing carriers to a band gains 0.11 eV"}, "−1": {"r²SCAN at the core": "2 C + 1 Si at 1.65–2.10 Å from the defect's middle, 1.0 μB, but not stable while the clean core is neutral, so the core itself may hold these carriers", "r²SCAN in the perfect crystal": "4 C at 2.05 Å from the defect's middle, 3.0 μB"}, "−2": {"r²SCAN at the core": "2 C + 1 Si at 1.66–2.09 Å from the defect's middle, 0.0 μB, but not stable while the clean core is neutral, so the core itself may hold these carriers", "r²SCAN in the perfect crystal": "not calculated"}}, "charge_levels": {"about": "Transitions between the charges that count, in eV above the perfect crystal's valence edge, so with no shallow, hydrogen-like ones. HSE06 has only the charges that r²SCAN makes stable, or nearly so, in or near its gap, at the core or in the crystal. The core's are given only within the window in which the clean core stays neutral, as judged by the clean array's bands and by opening a bond to trap two carriers.", "r²SCAN": {"crystal's_gap": 1.72, "in_the_perfect_crystal": {"+2/+1": 1.01, "+1/−1": 1.52}, "window": [0.52, 1.72], "at_the_core": {"+2/+1": 0.79, "+1/0": 1.23}, "binding_eV_with_the_Fermi_level_at_the_window's_ends": [3.17, 3.47]}, "HSE06": {"crystal's_gap": 2.23, "in_the_perfect_crystal": {"+2/+1": 1.41, "+1/−1": 2.15}, "window": [0.64, 2.23], "at_the_core": {"+2/+1": 1.17, "+1/0": 1.63}, "binding_eV_with_the_Fermi_level_at_the_window's_ends": [3.02, 3.71]}}, "structures_in_r²SCAN": {"about": "Of the main states. Atoms are given in Å from the middle of the defect, with z along the line, and at the core y normal to {111}. The crystal's nearest neighbours are 1.89 Å apart.", "clean_core": {"period_ang": 6.16, "in_6.16_ang_of_line": {"rings_of_3_4_5_or_7_atoms": {"5": 4, "7": 8}, "atoms_without_their_four_usual_neighbours": {"Si bonded to 3 C and 1 Si": 4}}, "shortest_and_longest_bonds_ang": {"Si–C": [1.84, 2.04], "Si–Si": [2.34, 2.34]}, "least_and_greatest_bond_angle_deg": [94, 134]}, "at_the_core": {"ang_from_the_core's_middle": 0.9, "side": "level with its middle", "nearest_atoms": "2 Si at 1.64–1.90 Å from the defect's middle", "moment_added_to_the_cell_muB": 0.0, "charge_correction_eV": 0.37, "shape": "An atom of the other element has filled the vacancy, which leaves an antisite and a vacancy of that element.", "atoms": ["Si 0.72 0.66 1.31", "Si -1.71 0.75 0.36", "Si 0.64 -2.03 0.22", "C 0.23 1.07 -2.22", "C -1.21 -2.43 0.24", "C -2.45 0.04 -1.22", "C 0.57 2.36 -1.53", "C 0.60 2.56 1.61", "Si 2.98 0.72 0.27", "C -2.51 0.04 1.86", "Si -2.19 -1.83 -1.31", "C 1.59 -2.40 -1.33", "C 1.12 0.19 -2.96", "Si -0.27 3.17 0.09", "C -1.99 2.58 0.20", "C 1.20 -0.01 3.08", "Si -1.69 0.84 -2.72", "Si -2.20 -1.84 1.81"]}, "in_the_perfect_crystal": {"nearest_atoms": "3 Si + 1 C at 1.93–2.36 Å from the defect's middle", "moment_added_to_the_cell_muB": 0.0, "charge_correction_eV": 0.38, "shape": "An atom of the other element has filled the vacancy, which leaves an antisite and a vacancy of that element.", "atoms": ["Si -0.87 0.61 -1.61", "Si 0.03 -1.93 -0.06", "Si 1.83 0.62 -0.06", "C -1.12 0.79 1.93", "C -0.16 0.11 2.91", "C -0.92 2.27 1.60", "C -2.45 0.11 1.60", "C 0.88 -2.46 1.51", "C 2.62 0.00 1.51", "C -2.63 0.00 -1.50", "C -0.87 2.48 -1.51", "C -1.76 -2.47 0.00", "C 1.74 2.48 0.00", "C 0.90 -2.51 -1.58", "C 2.67 -0.01 -1.58", "C 0.02 -0.01 -3.11"]}}, "run_times": ["r²SCAN relaxation of the host alone in the dipole's cell, with a search for lower electronic states, in our DFT code (576 atoms): 19 s on one H100.", "a search of a defect's sites and shapes, with the learned potential PET-MAD, 2 runs (576 atoms): 190 to 340 s each on 16 vCPUs (AMD EPYC, Intel Xeon).", "r²SCAN relaxation of the defect in the dipole's cell, with a search for lower electronic states, in our DFT code, 27 runs (575 atoms): 19 to 85 s each on one H100.", "relaxations with a learned potential, and not DFT, 22 runs (575 atoms): 4 to 16 s each on one shared H100.", "HSE06 single point of the defect in the dipole's cell, with a search for lower electronic states, in our DFT code, 7 runs (575 atoms): 29 to 38 s each on one H100.", "HSE06 single point of the host alone in the dipole's cell, with a search for lower electronic states, in our DFT code (576 atoms): 29 s on one H100.", "r²SCAN relaxation of carriers that the clean core traps, in the dipole's cell, with a search for lower electronic states, in our DFT code, 2 runs (576 atoms): 20 to 21 s each on one H100.", "HSE06 single point of carriers that the clean core traps, in the dipole's cell, with a search for lower electronic states, in our DFT code (576 atoms): 29 s on one H100.", "dielectric-dependent r²SCAN hybrid single point of the defect in the dipole's cell, with a search for lower electronic states, in our DFT code (575 atoms): 41 s on one H100.", "dielectric-dependent r²SCAN hybrid single point of the host alone in the dipole's cell, with a search for lower electronic states, in our DFT code (576 atoms): 43 s on one H100.", "r²SCAN relaxation of the host alone in the perfect supercell, with a search for lower electronic states, in our DFT code (576 atoms): 245 s on 16 vCPUs (AMD EPYC).", "r²SCAN relaxation of the defect in the perfect supercell, with a search for lower electronic states, in our DFT code, 4 runs (575 atoms): 721 to 2,283 s each on 16 vCPUs (AMD EPYC).", "r²SCAN relaxation of the defect in the perfect supercell, with a search for lower electronic states, in our DFT code, 11 runs (575 atoms): 20 to 88 s each on one H100.", "HSE06 single point of the defect in the perfect supercell, with a search for lower electronic states, in our DFT code, 2 runs (575 atoms): 31 to 32 s each on one H100.", "HSE06 single point of the host alone in the perfect supercell, with a search for lower electronic states, in our DFT code (576 atoms): 29 s on one H200.", "HSE06 single point of the defect in the perfect supercell, with a search for lower electronic states, in our DFT code (575 atoms): 42 s on one H200.", "dielectric-dependent r²SCAN hybrid single point of the defect in the perfect supercell, with a search for lower electronic states, in our DFT code (575 atoms): 38 s on one H100.", "dielectric-dependent r²SCAN hybrid single point of the host alone in the perfect supercell, with a search for lower electronic states, in our DFT code (576 atoms): 36 s on one H200."]}